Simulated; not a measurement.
{"material": "Nb₃Ir on 6H-SiC(000-1)", "family": "contacts to silicon carbide", "design": {"semiconductor": "6H-SiC", "face": "(000-1)", "contact": "Nb3Ir"}, "name": "Nb₃Ir on 6H-SiC(000-1)", "semiconductor": "6H-SiC", "semiconductor_face": "(000-1)", "contact": "Nb3Ir", "contact_structure": "relaxed from COD 4124664", "contact_space_group": "Pm-3n", "spin": "none, so any magnetic order is left out", "terminating_element": null, "segregated_element": null, "method": "Periodic cells of alternating semiconductor and contact, each with two interfaces and its own orientation of the contact, which takes the strain. The learned potential PET-MAD chose each cell's endings and arrangement. Our DFT code then relaxed all but the semiconductor's middle in r²SCAN (PAW, 480 eV). A barrier joins r²SCAN's Fermi level to the bulk's HSE06 band edges through the electrostatic potential in that middle, with spin–orbit coupling in the valence edge. It is the named face's, and the interface energy is the mean of that face's and the opposite one's. The interface energy is against the bulk semiconductor and the strained contact, whose strain energy is the learned potential's, at the chemical potentials given, which are in the middle of any range that is left free, and against the pure element for any added atoms. That with no reservoir has each cell at the potentials that favour it least, of those that the two crystals allow. A relaxation has settled once its forces are under 0.12 eV/Å and the next step promises under 0.03 eV, or once they are under 0.35 eV/Å and two steps have gained under 0.03 eV.", "check_against_measurements": {"summary": "This method failed its comparison with measurements on such contacts. Against 8 published barriers of cleanly laid or reacted contacts on bare 6H-SiC, it was 0.39 eV off (root mean square), and 0.18 eV too high on average. Seven more, on oxygen-covered 3C-SiC, were 0.71 eV too low. Over all 15, the difference between two contacts was 0.51 eV off, which is worse than the 0.41 eV of predicting none, and had the right sign in only 12 of 23 pairs that differ by 0.2 eV or more. Most compounds, and interface energies, are unchecked. The calculated gaps are 0.11 to 0.14 eV under the measured ones in Hara's thesis (Kyoto University). So these values are this method's, and aren't known to be a real contact's.", "properties": {}}, "notes": ["with one cell, the barrier is that of the arrangement found, and another search could give a different one", "on this polar face the barrier is rough, as the potential's slope in the semiconductor's middle is followed in a straight line to the face", "every interface is clean and at 0 K; the search lets the outer 3 to 4 Å of each crystal mix, which for a reactive metal can take up most or all of the contact, as that may be only 11 Å thick", "the search is short and can miss the lowest arrangement, and the barriers have no image lowering or band bending", "the k-mesh is shifted to leave out the zone's centre, so states at a band's very edge aren't sampled; a negative barrier means that the Fermi level lies in the band, and its size is rough", "VASP supplied the band edges' small steps from the k-mesh to the true extrema, and the spin–orbit shift", "the search could add or remove outer atoms, so the element that meets the contact needn't be the one that usually ends this face"], "electron_barrier_eV": 1.14, "hole_barrier_eV": 1.77, "hse06_band_gap_eV": 2.91, "interface_energy_J_per_m2": 1.63, "interface_energy_with_no_reservoir_J_per_m2": 2.02, "values_are": "means over the cells", "cells_without_a_result": 0, "barrier_standard_error_eV": 0.27, "barrier_standard_error_is": "from the 0.27 eV by which such a contact's cells usually scatter", "chemical_potentials_against_the_elements_eV": {"Si": -0.36, "C": -0.36, "Nb": -0.33, "Ir": -0.98}, "cells": [{"contact_face": "(210)", "contact_strains_percent": [6.9, 3.5], "area_angstrom2": 65.6, "formula": "C64Ir11Nb31Si71", "electron_barrier_eV": 1.14, "hole_barrier_eV": 1.77, "interface_energy_J_per_m2": 1.63, "rough_electron_barrier_at_the_opposite_face_eV": 0.88, "k_mesh": [6, 2, 1], "largest_force_eV_per_angstrom": 0.067, "relaxation_settled": true, "thickest_mixed_layer_angstrom": 0.0, "contact_atoms": 42, "contact_atoms_over_3.6_angstrom_from_the_semiconductors": 24, "structure_from_the_learned_potential": {"lattice_angstrom": [[4.615, 2.664, 0.0], [-6.153, 10.658, 0.0], [1.052, -1.256, 33.357]], "species": ["Nb", "Ir", "Nb", "Nb", "Nb", "Nb", "Ir", "Nb", "Nb", "Nb", "Ir", "Nb", "Nb", "Nb", "Ir", "Si", "Si", "Si", "Si", "Si", "Si", "Si", "Si", "C", "C", "C", "C", "C", "C", "C", "C", "Si", "Si", "Si", "Si", "Si", "Si", "Si", "Si", "C", "C", "C", "C", "C", "C", "C", "C", "Si", "Si", "Si", "Si", "Si", "Si", "Si", "Si", "C", "C", "C", "C", "C", "C", "C", "C", "Si", "Si", "Si", "Si", "Si", "Si", "Si", "Si", "C", "C", "C", "C", "C", "C", "C", "C", "Si", "Si", "Si", "Si", "Si", "Si", "Si", "Si", "C", "C", "C", "C", "C", "C", "C", "C", "Si", "Si", "Si", "Si", "Si", "Si", "Si", "Si", "C", "C", "C", "C", "C", "C", "C", "C", "Si", "Si", "Si", "Si", "Si", "Si", "Si", "Si", "C", "C", "C", "C", "C", "C", "C", "C", "Si", "Si", "Si", "Si", "Si", "Si", "Si", "Si", "C", "C", "C", "C", "C", "C", "C", "C", "Si", "Si", "Si", "Si", "Si", "Si", "Si", "Nb", "Ir", "Ir", "Nb", "Nb", "Nb", "Nb", "Nb", "Nb", "Ir", "Nb", "Nb", "Ir", "Nb", "Nb", "Nb", "Nb", "Ir", "Nb", "Nb", "Ir", "Nb", "Nb", "Nb", "Nb", "Ir", "Nb"], "cartesian_positions_angstrom": [[-2.641, 8.158, -14.998], [-1.017, 5.325, -15.029], [-5.279, 10.128, -14.855], [-2.981, 11.444, -14.84], [0.49, 2.761, -14.82], [1.942, 5.615, -14.456], [-0.544, 9.877, -13.927], [3.141, 3.485, -13.053], [-0.514, 7.193, -13.133], [-2.841, 5.939, -12.978], [1.228, 1.396, -12.746], [-0.161, 3.864, -12.596], [-3.173, 9.113, -12.53], [-1.565, 11.696, -12.298], [1.657, 6.05, -11.998], [0.033, 1.727, -10.492], [-1.517, 9.772, -10.451], [-3.058, 7.112, -10.485], [2.967, 1.799, -10.418], [-4.604, 9.811, -10.359], [0.021, 7.095, -10.369], [-1.557, 4.465, -10.321], [1.556, 4.424, -10.302], [-3.063, 8.883, -9.818], [-0.003, 3.529, -9.811], [-1.567, 11.57, -9.812], [0.019, 8.896, -9.801], [3.087, 3.55, -9.766], [-1.536, 6.237, -9.752], [1.517, 0.891, -9.687], [1.539, 6.214, -9.64], [-1.548, 11.554, -7.909], [-3.07, 8.883, -7.908], [0.006, 8.889, -7.896], [-0.003, 3.544, -7.877], [3.088, 3.552, -7.864], [-1.541, 6.226, -7.86], [1.534, 0.892, -7.831], [1.537, 6.215, -7.802], [-4.616, 8.003, -7.288], [-3.07, 10.654, -7.266], [-1.536, 8.003, -7.267], [1.54, 2.675, -7.25], [-1.542, 13.316, -7.246], [-0.01, 5.318, -7.242], [-1.527, 2.659, -7.237], [-3.081, 5.34, -7.241], [-4.615, 7.998, -5.371], [-3.071, 10.654, -5.359], [-3.079, 5.337, -5.346], [-1.538, 8.0, -5.36], [-1.531, 2.662, -5.34], [-0.004, 5.326, -5.343], [0.0, -0.006, -5.348], [1.54, 2.669, -5.347], [-1.537, 11.542, -4.726], [1.541, 0.888, -4.729], [-0.003, 8.888, -4.727], [-3.078, 8.88, -4.73], [1.539, 6.218, -4.724], [-1.538, 6.222, -4.723], [3.08, 3.551, -4.719], [0.002, 3.552, -4.716], [-1.538, 11.546, -2.831], [1.538, 0.888, -2.831], [0.0, 8.882, -2.831], [-3.077, 8.882, -2.831], [1.538, 6.217, -2.831], [-1.538, 6.217, -2.831], [3.077, 3.553, -2.831], [0.0, 3.553, -2.831], [-3.077, 12.434, -2.204], [0.0, 1.776, -2.204], [-1.538, 9.77, -2.204], [-4.615, 9.77, -2.204], [0.0, 7.105, -2.204], [-3.077, 7.105, -2.204], [1.538, 4.441, -2.204], [-1.538, 4.441, -2.204], [-3.077, 12.434, -0.317], [0.0, 1.776, -0.317], [-1.538, 9.77, -0.317], [-4.615, 9.77, -0.317], [0.0, 7.105, -0.317], [-3.077, 7.105, -0.317], [1.538, 4.441, -0.317], [-1.538, 4.441, -0.317], [-4.615, 7.993, 0.307], [-3.077, 10.658, 0.307], [-3.077, 5.329, 0.307], [-1.538, 7.993, 0.307], [-1.538, 2.664, 0.307], [0.0, 5.329, 0.307], [0.0, 0.0, 0.307], [1.538, 2.664, 0.307], [-4.615, 7.993, 2.2], [-3.077, 10.658, 2.2], [-3.077, 5.329, 2.2], [-1.538, 7.993, 2.2], [-1.538, 2.664, 2.2], [0.0, 5.329, 2.2], [0.0, 0.0, 2.2], [1.538, 2.664, 2.2], [-3.077, 12.434, 2.831], [0.0, 1.776, 2.831], [-1.538, 9.77, 2.831], [-4.615, 9.77, 2.831], [0.0, 7.105, 2.831], [-3.077, 7.105, 2.831], [1.538, 4.441, 2.831], [-1.538, 4.441, 2.831], [-3.081, 12.434, 4.713], [-0.005, 1.778, 4.714], [-1.542, 9.755, 4.726], [-4.618, 9.752, 4.718], [0.005, 7.115, 4.717], [-3.078, 7.099, 4.726], [1.54, 4.45, 4.708], [-1.53, 4.443, 4.717], [-1.552, 11.531, 5.341], [1.531, 0.88, 5.326], [0.002, 8.88, 5.373], [-3.08, 8.866, 5.368], [1.54, 6.225, 5.339], [-1.523, 6.218, 5.35], [3.063, 3.56, 5.346], [0.016, 3.557, 5.349], [-4.636, 11.516, 7.192], [1.556, 6.246, 7.216], [-1.499, 6.222, 7.235], [3.051, 3.573, 7.233], [-1.561, 11.507, 7.228], [0.037, 3.562, 7.234], [-3.115, 8.842, 7.275], [0.01, 8.911, 7.286], [4.567, 2.653, 7.768], [-1.518, 2.713, 7.814], [-3.034, 5.351, 7.848], [-3.126, 10.625, 7.854], [-1.528, 7.98, 7.88], [1.542, 2.609, 7.871], [-0.037, 10.66, 7.918], [0.049, 5.345, 7.894], [4.425, 2.517, 9.606], [-1.444, 3.181, 9.64], [-2.747, 5.19, 9.723], [-1.396, 8.119, 9.75], [-3.364, 10.525, 9.761], [1.691, 2.33, 9.763], [-0.049, 5.199, 9.825], [-0.548, 10.89, 10.103], [3.044, 3.979, 10.938], [-1.364, 6.394, 11.454], [0.381, 8.855, 11.494], [-2.739, 8.976, 11.735], [0.394, 3.369, 11.675], [-5.245, 10.889, 11.842], [-2.896, 12.098, 11.861], [1.636, 6.343, 12.001], [-0.73, 10.877, 13.033], [2.933, 4.339, 13.458], [-0.334, 4.647, 13.827], [1.311, 1.964, 13.994], [-2.907, 6.591, 13.986], [-0.624, 7.912, 13.968], [-3.306, 9.931, 14.089], [-1.957, 12.92, 14.654], [1.694, 6.507, 14.921], [-0.721, 10.766, 15.685], [-3.974, 11.076, 16.266], [-2.421, 8.394, 16.221], [-0.502, 2.396, 16.139], [1.784, 3.724, 16.157], [-0.87, 5.686, 16.126], [0.48, 8.674, 16.78], [-1.96, 12.904, 17.429], [1.75, 6.516, 17.685]]}, "structure_relaxed_in_r2scan": {"lattice_angstrom": [[4.615, 2.664, 0.0], [-6.153, 10.658, 0.0], [1.025, -1.181, 33.326]], "species": ["Nb", "Ir", "Nb", "Nb", "Nb", "Nb", "Ir", "Nb", "Nb", "Nb", "Ir", "Nb", "Nb", "Nb", "Ir", "Si", "Si", "Si", "Si", "Si", "Si", "Si", "Si", "C", "C", "C", "C", "C", "C", "C", "C", "Si", "Si", "Si", "Si", "Si", "Si", "Si", "Si", "C", "C", "C", "C", "C", "C", "C", "C", "Si", "Si", "Si", "Si", "Si", "Si", "Si", "Si", "C", "C", "C", "C", "C", "C", "C", "C", "Si", "Si", "Si", "Si", "Si", "Si", "Si", "Si", "C", "C", "C", "C", "C", "C", "C", "C", "Si", "Si", "Si", "Si", "Si", "Si", "Si", "Si", "C", "C", "C", "C", "C", "C", "C", "C", "Si", "Si", "Si", "Si", "Si", "Si", "Si", "Si", "C", "C", "C", "C", "C", "C", "C", "C", "Si", "Si", "Si", "Si", "Si", "Si", "Si", "Si", "C", "C", "C", "C", "C", "C", "C", "C", "Si", "Si", "Si", "Si", "Si", "Si", "Si", "Si", "C", "C", "C", "C", "C", "C", "C", "C", "Si", "Si", "Si", "Si", "Si", "Si", "Si", "Nb", "Ir", "Ir", "Nb", "Nb", "Nb", "Nb", "Nb", "Nb", "Ir", "Nb", "Nb", "Ir", "Nb", "Nb", "Nb", "Nb", "Ir", "Nb", "Nb", "Ir", "Nb", "Nb", "Nb", "Nb", "Ir", "Nb"], "cartesian_positions_angstrom": [[-2.619, 8.099, -14.977], [-1.032, 5.36, -15.02], [-5.27, 10.136, -14.852], [-2.975, 11.425, -14.859], [0.49, 2.79, -14.848], [1.937, 5.605, -14.448], [-0.516, 9.849, -13.908], [3.135, 3.476, -13.125], [-0.46, 7.216, -13.109], [-2.792, 5.928, -12.982], [1.209, 1.395, -12.678], [-0.164, 3.873, -12.617], [-3.177, 9.098, -12.56], [-1.574, 11.695, -12.348], [1.662, 6.064, -11.977], [0.043, 1.709, -10.49], [-1.512, 9.762, -10.47], [-3.061, 7.095, -10.485], [2.94, 1.805, -10.452], [-4.601, 9.843, -10.395], [-0.016, 7.089, -10.379], [-1.547, 4.482, -10.324], [1.568, 4.414, -10.301], [-3.069, 8.883, -9.827], [0.001, 3.521, -9.806], [-1.564, 11.577, -9.855], [0.01, 8.889, -9.791], [3.094, 3.546, -9.752], [-1.546, 6.232, -9.712], [1.524, 0.888, -9.661], [1.534, 6.218, -9.654], [-1.549, 11.56, -7.927], [-3.073, 8.886, -7.909], [0.001, 8.888, -7.895], [-0.001, 3.544, -7.875], [3.088, 3.55, -7.863], [-1.547, 6.224, -7.843], [1.536, 0.891, -7.825], [1.539, 6.216, -7.808], [-4.621, 8.007, -7.29], [-3.065, 10.656, -7.263], [-1.541, 8.007, -7.256], [1.54, 2.675, -7.237], [-1.542, 13.314, -7.238], [-0.007, 5.319, -7.236], [-1.529, 2.66, -7.233], [-3.086, 5.336, -7.23], [-4.618, 8.0, -5.372], [-3.068, 10.656, -5.361], [-3.083, 5.335, -5.343], [-1.541, 8.001, -5.357], [-1.532, 2.662, -5.341], [-0.004, 5.324, -5.342], [-0.002, -0.008, -5.348], [1.539, 2.67, -5.344], [-1.537, 11.543, -4.722], [1.541, 0.887, -4.727], [-0.004, 8.89, -4.724], [-3.08, 8.882, -4.727], [1.538, 6.217, -4.72], [-1.54, 6.222, -4.72], [3.079, 3.552, -4.715], [0.001, 3.552, -4.711], [-1.538, 11.546, -2.831], [1.538, 0.888, -2.831], [0.0, 8.882, -2.831], [-3.077, 8.882, -2.831], [1.538, 6.217, -2.831], [-1.538, 6.217, -2.831], [3.077, 3.553, -2.831], [0.0, 3.553, -2.831], [-3.077, 12.434, -2.204], [0.0, 1.776, -2.204], [-1.538, 9.77, -2.204], [-4.615, 9.77, -2.204], [0.0, 7.105, -2.204], [-3.077, 7.105, -2.204], [1.538, 4.441, -2.204], [-1.538, 4.441, -2.204], [-3.077, 12.434, -0.317], [0.0, 1.776, -0.317], [-1.538, 9.77, -0.317], [-4.615, 9.77, -0.317], [0.0, 7.105, -0.317], [-3.077, 7.105, -0.317], [1.538, 4.441, -0.317], [-1.538, 4.441, -0.317], [-4.615, 7.993, 0.307], [-3.077, 10.658, 0.307], [-3.077, 5.329, 0.307], [-1.538, 7.993, 0.307], [-1.538, 2.664, 0.307], [0.0, 5.329, 0.307], [0.0, 0.0, 0.307], [1.538, 2.664, 0.307], [-4.615, 7.993, 2.2], [-3.077, 10.658, 2.2], [-3.077, 5.329, 2.2], [-1.538, 7.993, 2.2], [-1.538, 2.664, 2.2], [0.0, 5.329, 2.2], [0.0, 0.0, 2.2], [1.538, 2.664, 2.2], [-3.077, 12.434, 2.831], [0.0, 1.776, 2.831], [-1.538, 9.77, 2.831], [-4.615, 9.77, 2.831], [0.0, 7.105, 2.831], [-3.077, 7.105, 2.831], [1.538, 4.441, 2.831], [-1.538, 4.441, 2.831], [-3.079, 12.434, 4.716], [-0.002, 1.778, 4.719], [-1.539, 9.757, 4.725], [-4.616, 9.755, 4.719], [0.003, 7.113, 4.719], [-3.076, 7.101, 4.728], [1.541, 4.449, 4.712], [-1.53, 4.444, 4.723], [-1.551, 11.534, 5.336], [1.534, 0.881, 5.327], [0.006, 8.878, 5.365], [-3.076, 8.872, 5.359], [1.538, 6.224, 5.339], [-1.525, 6.217, 5.352], [3.066, 3.561, 5.347], [0.017, 3.558, 5.353], [-4.628, 11.523, 7.196], [1.556, 6.248, 7.221], [-1.504, 6.222, 7.242], [3.059, 3.572, 7.238], [-1.55, 11.51, 7.225], [0.032, 3.565, 7.244], [-3.11, 8.85, 7.264], [0.011, 8.908, 7.28], [4.58, 2.653, 7.771], [-1.523, 2.712, 7.824], [-3.035, 5.346, 7.864], [-3.119, 10.632, 7.854], [-1.529, 7.986, 7.869], [1.549, 2.617, 7.878], [-0.029, 10.661, 7.889], [0.046, 5.348, 7.904], [4.499, 2.51, 9.604], [-1.479, 3.141, 9.656], [-2.804, 5.21, 9.742], [-1.442, 8.122, 9.734], [-3.329, 10.541, 9.747], [1.729, 2.403, 9.769], [-0.046, 5.232, 9.824], [-0.5, 10.834, 10.077], [3.14, 3.946, 10.964], [-1.402, 6.395, 11.413], [0.306, 8.838, 11.546], [-2.81, 8.936, 11.713], [0.392, 3.401, 11.649], [-5.173, 10.89, 11.824], [-2.811, 12.068, 11.827], [1.638, 6.252, 11.905], [-0.715, 10.842, 13.031], [2.894, 4.293, 13.484], [-0.366, 4.669, 13.816], [1.293, 1.964, 13.998], [-2.926, 6.575, 13.984], [-0.623, 7.884, 13.96], [-3.327, 9.947, 14.084], [-1.963, 12.908, 14.614], [1.704, 6.508, 14.94], [-0.742, 10.789, 15.665], [-4.006, 11.126, 16.252], [-2.45, 8.437, 16.232], [-0.509, 2.429, 16.12], [1.755, 3.76, 16.127], [-0.89, 5.775, 16.102], [0.474, 8.717, 16.76], [-1.986, 12.971, 17.372], [1.74, 6.544, 17.636]]}}], "notes_on_the_results": {"notes": ["the search could add or remove atoms at the chemical potentials given, as if from a reservoir, and the interface energy includes what that gained; had the two crystals been their only source, with pure elements left over, the same cells would give 2.02 J/m², or less if those elements reacted in turn"]}, "run_times": ["structure search with the learned potential PET-MAD (177 atoms): 759 s on 16 vCPUs (AMD EPYC).", "r²SCAN relaxation in our DFT code (177 atoms): 255 s on 16 vCPUs (AMD EPYC).", "r²SCAN single point in our DFT code (177 atoms): 407 s on 16 vCPUs (AMD EPYC)."]}